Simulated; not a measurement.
{"material": "amorphous SiO₂/largely crystalline HfO₂ with an oxide layer of 50% B and 50% Ca", "family": "dipole layers between amorphous silica and largely crystalline hafnia", "design": {"dopant": "Ca", "codopant": "B", "share": 50}, "added_cations_1e14_per_cm2": {"B": 3.63, "Ca": 3.63}, "method": "Learned potentials made this structure. NEP89 quenched the two films, and PET-MAD relaxed them, and then, with every mass set to 25 u, melted the middle of the stack at 5000 K, held it at 3200 K for 4.5 ps, cooled it to 1400 K in 9 ps and then to 100 K, and relaxed it. r²SCAN at 500 eV (PAW, Γ point, dipole correction) then relaxed it for up to 12 steps, towards 0.12 eV/Å. Atoms tagged 0 stayed where the potentials put them, and those tagged 2 moved as one body. The undoped stacks' and crystalline oxides' values were calculated beforehand in the DFT code, with the same PAW files. A threshold shift is the vacuum step of a blank, which is the same stack with a layer of HfO₂, less this stack's.", "check_against_measurements": "This method missed its check: for six elements, differences between mean shifts were 0.32 V off, where 0.25 was allowed and predicting no change gives 0.44. That supports a large change's direction, and not its size. The other quantities are unchecked. No measured shift was compared for B. No measured shift was compared for Ca.", "limits": "There is no silicon channel, gate metal or fixed charge, and the layer was put at the interface by hand. The potentials have no explicit long-range electrostatics. PET-MAD's energies favour large dipoles more than r²SCAN's do, so it probably exaggerates differences between layers. The slab's free faces can set its gap. The melt's height is fixed by an assumed volume for each oxide, which the added thickness mostly repeats.", "note": "This is one small glass. Its step scatters from glass to glass by 0.6 to 1.2 V, depending on the layer, so only the mean of many is a prediction. A state's shares are as the DFT code divides it among the atoms, and another division would give other shares.", "zero_of_the_shifts": "The blank only adds HfO₂ to HfO₂, which should shift nothing, yet its vacuum step lies 0.26 ± 0.05 V from that of the stack with no layer, for an unknown cause. So the zero of these shifts is unsure by about that much, and those from the blank were mostly more negative than the measured ones.", "threshold_shift_of_all_cells_V": {"mean": -0.657, "standard_error": 0.076, "cells": 128, "mean_from_the_stack_with_no_layer": -0.392}, "r2SCAN": {"vacuum_step_hafnia_less_silica_eV": -1.377, "slab_gap_eV": 3.974, "highest_filled_state_shares": {"Si": 0.04, "O": 0.94, "Hf": 0.0, "B": 0.0, "Ca": 0.02}, "lowest_empty_state_shares": {"Si": 0.0, "O": 0.4, "Hf": 0.59, "B": 0.0, "Ca": 0.0}, "threshold_shift_V": -0.644, "largest_force_left_eV_per_angstrom": 0.106, "dopants": {"B": {"effective_coordination_number": 2.99, "oxygen_bond_angstrom": 1.37, "share_of_its_oxygens_on_Si": 0.5, "share_of_its_oxygens_on_Hf": 0.5}, "Ca": {"effective_coordination_number": 5.15, "oxygen_bond_angstrom": 2.346, "share_of_its_oxygens_on_Si": 0.38, "share_of_its_oxygens_on_Hf": 0.67}}, "Si_O_Si_bridges": 43, "oxygens_on_one_Si": 10, "O_O_bonds": 0}, "structure_from_the_learned_potentials": {"cell_angstrom": [10.5, 10.5, 28.0], "elements": "Si O O Si O O Si O O O O O O O O O O O Si Si O Si O O O O Si Si O O Si O O Si Si O Si O Si Si O O O O Si Si O O O O O O O Si Si O O O Si Si Si O O Si O O O Si O O O Si O Hf Hf O Hf O O O Hf O O Hf O O O O O O Hf Hf Hf O O O O Hf O Hf Hf O O Hf Hf O O Hf O Hf Hf O Hf O Hf O Hf O O O O O Hf O O Hf O O O Hf O O O O O O O O O O O Hf O Hf B Ca O O O B B O O Ca O O O O Ca B O Ca", "tags": "110110010111001001101111011001000100010100000111100100100011011010001010111222122112212221121211222211121221122221121111221122121121211221221112111111111111111111", "positions_angstrom": [[4.325, 9.938, 11.267], [3.314, 6.365, 9.771], [6.627, 9.704, 5.183], [9.015, 2.792, 11.513], [5.718, 5.777, 11.419], [6.718, 4.893, 7.376], [4.509, 2.993, 8.09], [5.872, 2.965, 8.994], [7.6, 8.615, 7.474], [9.921, 2.216, 12.721], [6.818, 8.026, 13.575], [7.001, 10.207, 9.547], [5.556, 5.339, 5.039], [1.045, 4.351, 5.7], [4.162, 9.728, 9.641], [8.348, 3.036, 8.04], [1.243, 9.675, 5.314], [7.544, 4.96, 9.78], [2.787, 5.324, 10.921], [0.204, 8.68, 6.09], [4.62, 8.586, 12.162], [7.1, 0.29, 11.061], [2.929, 0.098, 11.709], [0.421, 7.005, 9.806], [4.457, 6.346, 7.159], [10.368, 0.818, 14.537], [5.298, 8.649, 13.688], [7.862, 9.688, 6.259], [9.864, 2.401, 6.003], [1.603, 4.345, 10.38], [4.021, 10.445, 8.199], [7.293, 3.114, 5.591], [2.915, 6.08, 5.066], [0.883, 3.07, 9.672], [3.371, 5.82, 8.222], [4.822, 3.277, 6.51], [7.117, 3.914, 8.62], [9.073, 8.769, 9.632], [1.555, 5.878, 5.956], [6.953, 6.273, 10.544], [3.652, 4.265, 8.639], [3.831, 10.454, 5.079], [1.917, 5.953, 7.537], [3.85, 1.557, 8.289], [6.113, 4.17, 6.038], [1.46, 0.243, 11.053], [6.641, 7.523, 9.568], [9.538, 7.94, 13.241], [5.557, 0.481, 11.497], [1.891, 1.73, 5.932], [5.171, 9.845, 7.218], [1.425, 1.675, 10.27], [8.015, 0.734, 6.748], [0.844, 2.901, 6.436], [8.104, 8.197, 12.609], [9.223, 9.119, 5.581], [2.683, 10.059, 7.364], [0.941, 3.118, 8.05], [0.145, 8.461, 9.274], [7.581, 8.77, 9.062], [2.395, 0.167, 5.877], [2.112, 6.108, 12.211], [7.894, 9.697, 11.97], [8.362, 2.306, 6.569], [1.064, 9.574, 10.055], [4.749, 7.971, 5.16], [0.517, 7.113, 5.698], [4.431, 6.442, 5.545], [8.059, 6.906, 11.55], [0.293, 8.938, 7.697], [9.861, 3.227, 10.217], [5.069, 9.499, 5.618], [10.092, 7.836, 19.245], [6.736, 1.879, 18.831], [8.787, 8.988, 17.872], [3.591, 9.324, 21.141], [4.709, 7.576, 21.43], [6.074, 0.573, 22.902], [8.86, 7.561, 16.432], [3.59, 5.829, 21.142], [4.706, 0.574, 21.427], [7.643, 5.147, 18.086], [7.509, 2.114, 14.847], [7.372, 9.318, 22.531], [3.591, 2.326, 21.14], [5.212, 8.944, 16.858], [8.842, 5.822, 21.142], [6.118, 2.318, 20.944], [8.516, 0.568, 22.953], [5.691, 4.18, 13.218], [8.672, 5.598, 16.525], [2.124, 9.323, 22.535], [9.147, 1.774, 16.025], [3.267, 4.076, 22.954], [4.725, 7.592, 14.883], [7.141, 5.324, 15.246], [8.516, 4.067, 22.952], [4.706, 4.077, 21.428], [8.521, 7.57, 22.959], [7.369, 2.318, 22.528], [3.661, 2.85, 18.011], [7.353, 10.458, 18.579], [5.517, 2.147, 17.314], [2.121, 2.325, 22.53], [1.137, 4.187, 15.603], [0.825, 4.075, 22.904], [8.843, 9.318, 21.141], [1.207, 9.075, 18.88], [8.444, 4.14, 12.206], [9.96, 7.57, 21.433], [9.956, 4.07, 21.429], [0.872, 9.313, 20.951], [7.371, 5.819, 22.531], [10.284, 0.478, 19.302], [5.713, 9.235, 18.843], [3.273, 7.577, 22.961], [0.564, 2.279, 18.777], [7.225, 7.841, 18.619], [5.183, 10.125, 14.187], [5.013, 4.116, 19.169], [6.12, 9.316, 20.947], [6.079, 7.57, 22.904], [1.086, 5.664, 18.857], [2.134, 7.374, 18.685], [6.075, 4.073, 22.902], [2.121, 5.825, 22.534], [2.367, 1.416, 18.468], [0.868, 2.318, 20.946], [0.386, 5.505, 16.885], [7.622, 3.883, 14.015], [6.119, 5.82, 20.946], [9.358, 3.951, 15.321], [0.869, 5.819, 20.948], [8.441, 2.271, 17.85], [0.322, 9.316, 17.2], [3.267, 0.576, 22.952], [8.841, 2.317, 21.138], [2.217, 4.086, 18.79], [0.83, 7.569, 22.909], [0.825, 0.575, 22.903], [4.987, 0.597, 19.347], [5.998, 5.979, 18.775], [4.782, 7.543, 19.403], [9.957, 0.569, 21.429], [10.435, 1.051, 13.215], [6.185, 0.458, 15.798], [3.058, 3.59, 16.26], [5.131, 6.527, 16.952], [10.2, 4.107, 19.346], [5.02, 7.721, 16.255], [1.84, 5.49, 13.447], [0.482, 2.535, 16.724], [7.857, 1.724, 11.137], [10.14, 9.06, 15.038], [3.89, 4.367, 11.66], [2.592, 5.53, 14.562], [0.486, 0.151, 12.354], [8.51, 10.338, 16.26], [4.688, 5.118, 15.185], [5.139, 4.73, 12.101], [0.671, 4.798, 13.605], [10.22, 6.068, 11.652]]}, "structure_after_r2SCAN": {"cell_angstrom": [10.5, 10.5, 28.0], "elements": "Si O O Si O O Si O O O O O O O O O O O Si Si O Si O O O O Si Si O O Si O O Si Si O Si O Si Si O O O O Si Si O O O O O O O Si Si O O O Si Si Si O O Si O O O Si O O O Si O Hf Hf O Hf O O O Hf O O Hf O O O O O O Hf Hf Hf O O O O Hf O Hf Hf O O Hf Hf O O Hf O Hf Hf O Hf O Hf O Hf O O O O O Hf O O Hf O O O Hf O O O O O O O O O O O Hf O Hf B Ca O O O B B O O Ca O O O O Ca B O Ca", "tags": "110110010111001001101111011001000100010100000111100100100011011010001010111222122112212221121211222211121221122221121111221122121121211221221112111111111111111111", "positions_angstrom": [[4.294, 10.067, 11.23], [3.302, 6.433, 9.734], [6.627, 9.704, 5.183], [8.96, 2.92, 11.502], [5.615, 5.822, 11.305], [6.718, 4.893, 7.376], [4.509, 2.993, 8.09], [5.873, 2.969, 8.993], [7.6, 8.615, 7.474], [9.943, 2.385, 12.652], [6.739, 8.14, 13.559], [7.023, 10.271, 9.498], [5.556, 5.339, 5.039], [1.045, 4.351, 5.7], [4.14, 9.736, 9.635], [8.348, 3.036, 8.04], [1.243, 9.675, 5.314], [7.52, 5.009, 9.756], [2.674, 5.487, 10.901], [0.204, 8.68, 6.09], [4.586, 8.748, 12.152], [7.079, 0.379, 11.002], [2.899, 0.231, 11.663], [0.483, 7.103, 9.834], [4.457, 6.346, 7.159], [10.28, 1.08, 14.553], [5.281, 8.891, 13.65], [7.862, 9.688, 6.259], [9.864, 2.401, 6.003], [1.537, 4.475, 10.335], [4.021, 10.445, 8.199], [7.293, 3.114, 5.591], [2.915, 6.08, 5.066], [0.821, 3.176, 9.668], [3.371, 5.82, 8.222], [4.822, 3.277, 6.51], [7.117, 3.914, 8.62], [9.057, 8.763, 9.64], [1.555, 5.878, 5.956], [6.901, 6.318, 10.512], [3.652, 4.265, 8.639], [3.831, 10.454, 5.079], [1.917, 5.953, 7.537], [3.85, 1.557, 8.289], [6.113, 4.17, 6.038], [1.401, 0.368, 11.081], [6.61, 7.585, 9.562], [9.451, 8.035, 13.25], [5.528, 0.619, 11.384], [1.891, 1.73, 5.932], [5.171, 9.845, 7.218], [1.343, 1.804, 10.324], [8.015, 0.734, 6.748], [0.844, 2.901, 6.436], [8.028, 8.277, 12.592], [9.223, 9.119, 5.581], [2.683, 10.059, 7.364], [0.941, 3.118, 8.05], [0.142, 8.536, 9.287], [7.572, 8.806, 9.054], [2.395, 0.167, 5.877], [2.015, 6.338, 12.15], [7.831, 9.767, 11.926], [8.362, 2.306, 6.569], [0.972, 9.721, 10.066], [4.749, 7.971, 5.16], [0.517, 7.113, 5.698], [4.431, 6.442, 5.545], [7.967, 6.954, 11.57], [0.293, 8.938, 7.697], [9.797, 3.394, 10.204], [5.069, 9.499, 5.618], [9.852, 8.364, 19.201], [6.536, 2.393, 18.742], [8.541, 9.419, 17.79], [3.383, 9.852, 21.085], [4.501, 8.104, 21.374], [5.866, 1.101, 22.846], [8.64, 7.938, 16.41], [3.382, 6.357, 21.085], [4.498, 1.102, 21.371], [7.436, 5.611, 18.08], [7.39, 2.453, 14.776], [7.164, 9.846, 22.474], [3.383, 2.855, 21.083], [5.001, 9.382, 16.805], [8.634, 6.35, 21.086], [5.91, 2.847, 20.888], [8.308, 1.096, 22.896], [5.538, 4.456, 13.261], [8.474, 5.973, 16.505], [1.916, 9.851, 22.478], [9.013, 2.117, 15.958], [3.059, 4.604, 22.898], [4.58, 7.967, 14.859], [6.947, 5.65, 15.26], [8.308, 4.595, 22.895], [4.498, 4.605, 21.371], [8.313, 8.098, 22.902], [7.161, 2.846, 22.472], [3.475, 3.31, 17.982], [7.122, 10.947, 18.465], [5.34, 2.665, 17.219], [1.913, 2.853, 22.474], [0.961, 4.591, 15.575], [0.617, 4.603, 22.847], [8.635, 9.846, 21.085], [0.955, 9.598, 18.82], [8.337, 4.249, 12.188], [9.752, 8.098, 21.377], [9.748, 4.598, 21.372], [0.664, 9.841, 20.894], [7.164, 6.347, 22.474], [10.082, 1.002, 19.248], [5.49, 9.744, 18.792], [3.065, 8.105, 22.904], [0.375, 2.785, 18.735], [6.982, 8.32, 18.585], [5.28, 10.397, 14.059], [4.811, 4.603, 19.123], [5.912, 9.844, 20.89], [5.871, 8.098, 22.848], [0.894, 6.164, 18.793], [1.886, 7.902, 18.603], [5.867, 4.601, 22.846], [1.913, 6.353, 22.477], [2.165, 1.896, 18.436], [0.66, 2.846, 20.89], [0.184, 5.939, 16.83], [7.48, 4.225, 14.002], [5.911, 6.348, 20.889], [9.212, 4.346, 15.242], [0.661, 6.347, 20.892], [8.233, 2.714, 17.724], [0.064, 9.808, 17.141], [3.059, 1.104, 22.896], [8.633, 2.846, 21.082], [2.035, 4.598, 18.708], [0.622, 8.098, 22.853], [0.618, 1.103, 22.847], [4.775, 1.134, 19.268], [5.798, 6.477, 18.746], [4.561, 8.06, 19.349], [9.749, 1.097, 21.372], [10.416, 1.243, 13.225], [6.006, 0.884, 15.74], [2.88, 4.002, 16.213], [4.913, 6.961, 16.934], [10.001, 4.624, 19.274], [4.829, 8.144, 16.23], [1.736, 5.78, 13.407], [0.306, 2.949, 16.678], [7.866, 1.796, 11.098], [9.988, 9.337, 14.998], [3.734, 4.538, 11.712], [2.384, 6.008, 14.566], [0.487, 0.281, 12.435], [8.286, 10.715, 16.165], [4.506, 5.524, 15.168], [4.996, 4.897, 12.096], [0.637, 4.962, 13.518], [10.134, 6.106, 11.582]]}, "run_times": ["melt and quench of 2 cells with the learned potential PET-MAD, 64 runs (162 atoms): 2,116 to 6,489 s each on 4 vCPUs (AMD EPYC, Intel Xeon).", "r²SCAN relaxation, 128 runs (162 atoms): 113 to 1,052 s each on 16 vCPUs (AMD EPYC, Intel Xeon).", "HSE06 single point, 4 runs (162 atoms): 430 to 796 s each on 16 vCPUs (AMD EPYC, Intel Xeon)."]}